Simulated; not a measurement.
{"formula": "Mg7Ga5", "space_group": "C2/m", "property": "optical response and colour of a metal", "method": {"name": "r²SCAN", "program": "dft", "known_error": "In our tests on 21 metals, its reflectance near 633 nm missed the measured one by 4 percentage points in the median, but by 19 to 28 in copper, TiN and AuAl₂, and in an earlier test by 38 in VN."}, "notes": ["The spectrum is that of independent particles, without local fields or spin–orbit coupling. The free electrons' damping isn't calculated, but taken as 0.1 eV. The transitions between bands are smeared by 0.1 eV, and their lifetimes, which would smooth peaks and dips, are left out.", "A reflectance is a flat surface's at normal incidence, and the colour is that of its mirror reflection in daylight. They and ε are means over polarisations. The film is free-standing and has that mean ε, and the sunlight is AM1.5G. The sphere is far smaller than the wavelength, and a value for a range is a mean over photon energy.", "The lowest plasmon is taken as the first energy at which ε₁ rises through zero with an ε₂ under 2, or under 5 if that zero is sharp. The strongest peak of energy loss can lie far higher. Over 8 eV ε₁ often grazes zero, so the plasmon can be many eV wide, and another zero could have counted. Its energy hasn't been tested against measurement."], "values": {"unscreened_plasma_energy_of_free_electrons_eV": 6.31, "least_unscreened_plasma_energy_over_polarisations_eV": 5.89, "polarisation_of_plasmon_and_onset": "in the direction in which the crystal conducts best", "lowest_plasmon_eV": 12.6, "interband_onset_eV": null, "reflectance_percent": {"450 nm": 86, "550 nm": 86, "633 nm": 86, "650 nm": 86}, "permittivity_at_633_nm": {"ε1": -37, "ε2": 21}, "interband_ε2": {"0.5 eV": 202, "0.75 eV": 126, "1 eV": 93, "1.25 eV": 55, "1.5 eV": 41, "2 eV": 19, "3 eV": 6.2, "5 eV": 1.3}, "plasmonic_quality_−ε1/ε2_at_633_nm": 1.8, "colour_CIELAB": {"L*": 94, "a*": 0, "b*": 0, "C*": 0}, "sunlight_absorbed_by_an_opaque_piece_percent": 14, "daylight_through_a_10_nm_film_percent": 14, "width_of_hyperbolic_range_eV": 0.0, "absorption_of_a_small_sphere_in_water_um2_per_um3": {"400 to 700 nm": 5.1, "700 to 1350 nm": 1.3}, "mean_interband_ε2_from_800_to_2500_nm": 95}, "structure": {"cell": {"a": 14.954, "b": 3.157, "c": 12.015, "beta": 123.72}, "sites": [["Mg", "2a", 0, 0, 0], ["Mg", "4i", 0.1235, 0, 0.7514], ["Mg", "4i", 0.1757, 0, 0.5323], ["Mg", "4i", 0.4383, 0, 0.7382], ["Ga", "2d", 0, 0.5, 0.5], ["Ga", "4i", 0.2042, 0, 0.2239], ["Ga", "4i", 0.3354, 0, 0.0119]], "relaxed_in": "r²SCAN", "starting_structure": "a calculated one from the Alexandria database"}, "ground_state": {"method": "r²SCAN", "program": "dft", "energy_above_hull_meV_per_atom": 104, "magnetic_order": "none"}, "notes_on_the_results": {"notes": ["The free electrons' plasma energy is 6.31 eV (6.6 along b, 6.4 at 19° from c and 5.9 at 14° from a). The plasmon is given for light polarised in the direction in which the crystal conducts best. With the transitions between bands, the lowest plasmon lies at 12.60 eV, where that polarisation's ε₁ rises through zero and ε₂, with the free electrons' part, is 0.07.", "For light polarised in the direction in which the crystal conducts best, the ε₂ of the transitions between bands is already over 1 at 0.3 eV, the lowest energy that is looked at, so no onset is given. A clear window, in which it stays under 1 just above the plasmon, is looked for only where the plasmon lies under 5 eV.", "At 633 nm, depending on the polarisation, the reflectance runs from 83 to 88%, a contrast of 5 points.", "The absorption of a small sphere of it in water has no strong, clear peak between 0.5 and 5 eV, but rises to 94 μm² per μm³ by 5 eV. The sphere's plasmon needs ε₁ near −3.5 and a small ε₂."]}, "run_times": {"this_property": ["r²SCAN single point with independent-particle optics (12 atoms, 300 k-points, 139 bands, k·p interpolation between the k-points): 60 s on 16 vCPUs (AMD EPYC)."]}}